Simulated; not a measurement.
{"formula": "AuBrF2", "space_group": "Pnna", "property": "Mössbauer parameters", "of": {"nucleus": "197Au"}, "method": {"name": "r²SCAN+rVV10", "program": "dft", "known_error": "Those of linear gold(I) were 11 to 38% too small, and those of square-planar gold(III) up to 1.9 mm/s off, most of all where the measured one is near zero."}, "notes": ["Spin–orbit coupling is left out, which can move the gradients at and beside Au. In our tests it moved some heavy elements' by next to nothing, and Bi's in Bi₂Se₃ by over half.", "The remaining notes are on the crystal's structure and ground state.", "In our tests on compounds of Rh, Ir, Pd, Pt or Au with oxygen or a halogen, the gap in r²SCAN+rVV10 was typically 30 to 50% narrower than HSE06's, which may itself be too wide."], "structure": {"cell": {"a": 7.338, "b": 4.211, "c": 9.644}, "sites": [["Au", "4c", 0.25, 0, 0.0813], ["Br", "4d", 0.054, 0.25, 0.25], ["F", "8e", 0.1162, 0.2198, 0.9355]], "relaxed_in": "r²SCAN+rVV10", "starting_structure": "a calculated one from the Open Quantum Materials Database"}, "values": {"sites": {"Au": {"isomer_shift_mm_per_s": null, "quadrupole_splitting_mm_per_s": -0.9, "Vzz_1e21_V_per_m2": -8.49, "asymmetry": 0.07, "Vzz_axis": "at 82° to its shortest bond (to F)"}}}, "ground_state": {"method": "r²SCAN+rVV10", "program": "dft", "energy_above_hull_meV_per_atom": 0, "magnetic_order": "none"}, "notes_on_the_results": {"notes": ["The parameters are for atoms at rest. Velocities are for the γ ray of 77.3 keV. The splitting has the sign of eQVzz, for the ground level's tabulated quadrupole moment Q of +547 mb (Stone, IAEA, INDC(NDS)-0833, 2021).", "At Au the isomer shift comes out as +0.08 mm/s.", "By Löwdin's projections in the DFT code, Au's d orbitals hold 9.09 electrons, and dxy + dx²−y² − (dxz + dyz)/2 − dz² is −0.68, with z along the axis of Vzz. These counts move charge from anions to cations, so they compare only between sites with like neighbours, and to about 0.03 electron. A positive imbalance makes Vzz more positive, but uneven p orbitals, which aren't counted, often outweigh it.", "The isomer shift is against a source in Pt, from the density at the nucleus by a straight line that is fitted to the measured shifts of 12 sites. It misses those by nearly a fifth of their range, so the shift isn't given as a value."]}, "run_times": {"this_property": ["r²SCAN+rVV10 single point with electric field gradients (16 atoms, 126 k-points): 30 s on 4 vCPUs (Intel Xeon).", "r²SCAN+rVV10 single point (16 atoms, 126 k-points): 56 s on 4 vCPUs (Intel Xeon).", "Together these used 5.7 vCPU-minutes."]}}